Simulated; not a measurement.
{"formula": "In2SiTe6", "space_group": "C2/c", "property": "Seebeck coefficient against doping and temperature", "of": {"carriers": "holes"}, "method": {"name": "Boltzmann equation at a constant relaxation time, on r²SCAN's bands with spin–orbit coupling and without rVV10", "program": "The DFT code and BoltzTraP2 26.3.1", "known_error": "In our tests on 18 doped crystals with gaps under 1 eV in r²SCAN, it missed 76 measured coefficients by 24 μV/K in the median, and nine in ten by under 100. Our checks add no k-points between the lines that a note describes, so a value can occasionally be off by several times what they show, above all where many bands cross near an edge, as in a supercell."}, "notes": ["Each mass is that of one parabolic band with as many holes and the same conductivity or Seebeck coefficient. Those are of the holes alone, and count the undoped crystal's own among them.", "The values without an axis are for grains of all orientations side by side. In so low a symmetry the axes are the conductivity's principal ones, which are found anew at each doping and temperature.", "While one sign of carrier conducts, the coefficient depends on how the relaxation time changes with energy, and not on its length. The second set of values has scattering in proportion to the density of states, which in doped crystals missed measurements by more, nearly always falling short, and sometimes had the wrong sign.", "The highest power factor is sought among the dopings of 10¹⁷ to 10²¹ per cm³ that give the coefficient the carriers' own sign, and leave the Fermi level within 0.5 eV of the gap.", "Doping only moves the Fermi level in the static crystal's bands, which is crude at 10²¹ per cm³. Phonon drag and polarons are left out, and whether the crystal can be so doped or so heated isn't calculated.", "The remaining notes are on the crystal's structure and ground state.", "Without spin–orbit coupling, a narrow gap in r²SCAN+rVV10 of a compound of Sb, Te, Hg or Tl can be too wide as well as too narrow."], "caution": "Some of these results are doubtful; see the notes after them.", "values": {"net_doping_per_cm3": [1e+18, 1e+19, 1e+20, 1e+21], "seebeck_coefficient_microvolt_per_K": {"300 K": [604, 407, 219, 67], "600 K": [680, 491, 294, 106], "900 K": [-55, 459, 330, 137]}, "seebeck_coefficient_with_scattering_by_density_of_states_microvolt_per_K": {"300 K": [539, 342, 152, 48], "600 K": [620, 438, 244, 80], "900 K": [-220, 378, 292, 110]}, "seebeck_coefficient_by_axis_microvolt_per_K": {"best conducting": {"300 K": [589, 392, 203, 52], "600 K": [669, 476, 280, 100], "900 K": [-316, 476, 324, 138]}, "second": {"300 K": [627, 429, 240, 82], "600 K": [702, 508, 310, 114], "900 K": [259, 507, 337, 135]}, "third": {"300 K": [620, 423, 239, 71], "600 K": [665, 501, 304, 106], "900 K": [249, 329, 334, 137]}}, "conductivity_over_relaxation_time_1e18_per_ohm_m_s": {"300 K": [0.019, 0.19, 1.8, 13], "600 K": [0.014, 0.14, 1.4, 11], "900 K": [0.054, 0.12, 1.1, 9.4]}, "conductivity_over_relaxation_time_by_axis_1e18_per_ohm_m_s": {"best conducting": {"300 K": [0.032, 0.32, 2.9, 18], "600 K": [0.021, 0.21, 2.0, 15], "900 K": [0.089, 0.17, 1.6, 13]}, "second": {"300 K": [0.016, 0.16, 1.6, 15], "600 K": [0.014, 0.14, 1.4, 13], "900 K": [0.039, 0.13, 1.2, 11]}, "third": {"300 K": [0.008, 0.08, 0.78, 7.1], "600 K": [0.007, 0.069, 0.68, 5.8], "900 K": [0.036, 0.07, 0.57, 4.8]}}, "undoped_seebeck_coefficient_microvolt_per_K": {"600 K": -348, "900 K": -218}, "undoped_seebeck_coefficient_with_scattering_by_density_of_states_microvolt_per_K": {"600 K": -521, "900 K": -336}, "undoped_seebeck_coefficient_by_axis_microvolt_per_K": {"best conducting": {"600 K": -655, "900 K": -444}, "second": {"600 K": 39, "900 K": 98}, "third": {"600 K": 241, "900 K": 171}}, "undoped_conductivity_over_relaxation_time_1e18_per_ohm_m_s": {"600 K": 0.0022, "900 K": 0.058}, "undoped_conductivity_over_relaxation_time_by_axis_1e18_per_ohm_m_s": {"best conducting": {"600 K": 0.0041, "900 K": 0.11}, "second": {"600 K": 0.0013, "900 K": 0.036}, "third": {"600 K": 0.0012, "900 K": 0.033}}, "undoped_carriers_of_each_sign_per_cm3": {"600 K": 4.6e+16, "900 K": 1.6e+18}, "fermi_level_below_the_valence_band_top_eV": {"300 K": [-0.12, -0.06, 0.01, 0.12], "600 K": [-0.3, -0.18, -0.06, 0.1], "900 K": [-0.44, -0.32, -0.14, 0.07]}, "conductivity_mass_in_electron_masses": {"300 K": [1.5, 1.5, 1.6, 2.1], "600 K": [2.0, 2.0, 2.0, 2.5], "900 K": [2.5, 2.5, 2.5, 3.0]}, "seebeck_mass_in_electron_masses": {"300 K": [2.4, 2.4, 2.4, 2.3], "600 K": [2.3, 2.3, 2.3, 1.9], "900 K": [2.0, 2.0, 2.0, 1.8]}, "highest_power_factor_over_relaxation_time_1e10_W_per_m_K2_s": {"300 K": 10, "600 K": 17, "900 K": 20}, "doping_at_that_power_factor_per_cm3": {"300 K": 3e+20, "600 K": 4e+20, "900 K": 5e+20}, "seebeck_coefficient_at_that_power_factor_microvolt_per_K": {"300 K": 145, "600 K": 180, "900 K": 188}, "gap_of_these_bands_eV": 0.88}, "structure": {"cell": {"a": 14.443, "b": 13.698, "c": 7.858, "beta": 119.9}, "sites": [["In", "8f", 0.2024, 0.1084, 0.4513], ["Si", "4e", 0, 0.356, 0.25], ["Te", "8f", 0.0827, 0.0578, 0.6365], ["Te", "8f", 0.1176, 0.4469, 0.5633], ["Te", "8f", 0.1325, 0.2655, 0.1828]], "relaxed_in": "r²SCAN+rVV10", "starting_structure": "a calculated one from the Alexandria database"}, "ground_state": {"method": "r²SCAN+rVV10", "program": "dft", "energy_above_hull_meV_per_atom": 121, "magnetic_order": "none"}, "notes_on_the_results": {"notes": ["The undoped crystal's own electrons and holes change the coefficient by 10 μV/K or more up to 10¹⁹ per cm³ at 900 K, and the second set's often at heavier doping and lower temperature too. Those values, of which some even have their sign reversed, hang on the gap, and on giving electrons and holes the same relaxation time. r²SCAN usually makes a gap too narrow. HSE06 gives these bands a gap of 1.22 eV.", "The bands have a gap of 0.88 eV, against a gap of 0.88 eV without spin–orbit coupling.", "Within 0.3 eV of their top, the valence bands have maxima at a point near k = (0.77, 0.02, 0.13) (one valley), at Γ (one valley, 0.10 eV lower) and at the zone-boundary point k = (0, 1, 0) (one valley, 0.12 eV lower). Here k is in the reciprocal axes of the conventional cell. Valleys with a barrier of under 15 meV between them count as one. Where two bands cross, the interpolation can make the crossing look like a valley.", "The sums count the calculated bands' states within 1.2 eV of the band edges, with BoltzTraP2's limit on the Fermi function's argument (fd._FD_XMAX) set to 60. For the second set, our script finds the mean squared velocity at each energy in bins of 0.005 meV, on up to eight randomly shifted k-meshes.", "BoltzTraP2 interpolated the bands from 4,780 k-points that symmetry leaves distinct, and misses further points near the edges by about 1 meV. The crystal's lattice planes lie up to 9.2 Å apart, so each k-point near a band edge was put on a line of 16 across the zone, at right angles to those planes. As a check, the sums were repeated with lines of half as many, with other random shifts. That changes the given tables of Seebeck coefficients and conductivities by 1% or less, with a coefficient's size taken as at least 86 μV/K and at most 500.", "The undoped values hang on the gap, and the coefficient above all on the assumption that electrons and holes have the same relaxation time. At 600 K they hold only for a perfect crystal, since a real one's defects can outnumber so few carriers. At 300 K so few carriers cross the gap that they aren't given."]}, "run_times": {"this_property": ["r²SCAN single point (18 atoms, 18 k-points): 19 s on 4 vCPUs (AMD EPYC).", "r²SCAN single point (18 atoms, 75 k-points): 18 s on 16 vCPUs (AMD EPYC).", "r²SCAN single point with band energies, 3 runs (18 atoms, 36 k-points): from 20 s (bands at 30 k-points) to 35 s (bands at 84 k-points) on 16 vCPUs (AMD EPYC), summing to 80 s.", "r²SCAN+SOC single point with band energies, 5 runs (18 atoms, 32 k-points): from 35 s (bands at 24 k-points) to 3.0 min (bands at 127 k-points) on 16 vCPUs (Intel Xeon), summing to 10 min.", "r²SCAN+SOC single point with band energies, 28 runs (18 atoms, 32 k-points): from 2.8 min to 8.6 min (both of those: bands at 156 k-points) on 16 vCPUs (Intel Xeon), summing to 2.5 h.", "BoltzTraP2, band interpolation and Boltzmann transport (18 atoms, 14 bands, 4,780 irreducible k-points): 4.7 min on 16 vCPUs (Intel Xeon).", "BoltzTraP2, band interpolation and Boltzmann transport (18 atoms, 14 bands, 2,228 irreducible k-points): 30 s on 4 vCPUs (AMD EPYC).", "BoltzTraP2, band interpolation and search for valleys (18 atoms, 14 bands, 415 irreducible k-points): 2 s on 4 vCPUs (AMD EPYC).", "Together these used 45 vCPU-hours."]}}